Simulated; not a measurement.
{"formula": "Fe2Rh5Cu", "space_group": "I4/mmm", "property": "magnetocrystalline anisotropy and orbital moments", "method": {"name": "r²SCAN with spin–orbit coupling, in the projected form, by second variation, summed by tetrahedra, without the spins' canting", "program": "dft", "known_error": "On 20 ferromagnetic metals in our tests, given their measured structures and orders, it had the measured easy direction for 16 and the anisotropy constant within a factor of two for 10, but another order can reverse its sign. r²SCAN has no unique form for spins that can tilt. On 60 random magnets with small cells, in the DFT code but with smearing, older PAW data and coarser k-meshes, the spin–orbit part in its multicollinear form, which we trust less, differed from the projected form's by a median of 21%, and had the other sign for 6."}, "notes": ["The anisotropy field is 2K/M, the magnetic hardness is √(K/μ₀M²), and the bound on the energy product is for a coercivity as large as that field.", "The anisotropy is for 0 K, and includes the dipolar energy. We haven't tested the orbital moments against measurements.", "An element's sites are numbered as they come in the structure.", "The remaining notes are on the crystal's structure and ground state.", "r²SCAN puts the magnetic metals Cr, Fe and Co too low in energy beside many of their compounds, so one that has been made can seem unstable, most of all where that element is among its competing phases.", "r²SCAN can give a metal moments that are too large, or that the real one lacks, and can choose the wrong order."], "values": {"anisotropy_constant_MJ_per_m3": 1.43, "anisotropy_energy_meV_per_magnetic_atom": 0.48, "easy_axis": "c", "direction_is_clear_of_the_k_point_error": true, "anisotropy_field_T": 3.4, "magnetic_hardness_parameter": 1.28, "bound_on_the_energy_product_kJ_per_m3": 219, "spin_magnetisation_T": 1.05, "orbital_moments_μB": {"spins along c": {"Fe": 0.055, "Rh1": 0.0, "Rh2": 0.042, "Cu": 0.009}, "spins along a": {"Fe": 0.061, "Rh1": 0.007, "Rh2": 0.049, "Cu": 0.008}}}, "structure": {"cell": {"a": 5.372, "c": 7.381}, "sites": [["Fe", "4c", 0, 0.5, 0], ["Rh", "2a", 0, 0, 0], ["Rh", "8f", 0.25, 0.25, 0.25], ["Cu", "2b", 0, 0, 0.5]], "relaxed_in": "r²SCAN", "starting_structure": "a calculated one from the Alexandria database"}, "ground_state": {"method": "r²SCAN", "program": "dft", "energy_above_hull_meV_per_atom": 75, "magnetic_order": "ferromagnetic"}, "notes_on_the_results": {"notes": ["Spin–orbit coupling is added to the collinear state by second variation. In r²SCAN the spin moments within atomic spheres are Fe 3.38, Rh1 0.34, Rh2 0.66, Cu 0.19 μB. The magnetic atoms are taken to be those of Fe.", "The easy axis is c. Spins at right angles to it, along a, cost 0.48 meV per magnetic atom more, so K = 1.43 MJ/m³, to within about 0.07 from the k-points and how they are summed.", "In meV per magnetic atom, the energy along a less that along c is made of +0.44 from spin–orbit coupling in second variation with smearing, +0.02 from removing the smearing and +0.02 from the dipolar fields between the atoms (without a sample's shape). Half the change in each element's spin–orbit energy is Fe −0.22, Rh +0.61, Cu +0.02. That splits what two elements cause together equally between them, and would add up to the first part if second order were exact.", "Orbital moments are means over a site's atoms, projected on orthogonalised (Löwdin) atomic orbitals, in second variation, and positive where parallel to the atom's spin.", "The dipolar part is summed over the spin density of the run without spin–orbit coupling. It leaves out each atom's field on itself, taking an atom to be all the points that lie nearest to it.", "In its projected form, r²SCAN sees the spin density only along the direction that is being tested, so a tilt of the spins away from that direction has no exchange field. Symmetry lets the spins cant when they lie along some of these directions. The projected form leaves out the energy of that canting, which can exceed the whole anisotropy, and reverse its sign.", "The finest k-mesh has 2,744 points. The directions' energies are summed on it by tetrahedra, which have no smearing but converge more slowly with the k-mesh. The density, the spin and orbital moments and the elements' shares have a Gaussian smearing of 0.1 eV. The PAW data and the cutoff, of 561 eV, are the defaults of the DFT code."]}, "run_times": {"this_property": ["r²SCAN single point (8 atoms, 7×7×7 k-mesh, spin-polarised): 16 s on 4 vCPUs (Intel Xeon).", "NumPy and SciPy, dipolar sum over the spin density: 4 s on 4 vCPUs (Intel Xeon).", "r²SCAN single point with force-theorem magnetic anisotropy, continued from the converged state (8 atoms, 7×7×7 k-mesh, 14×14×14 k-mesh for the non-self-consistent bands, spin-polarised): 2.6 min on 4 vCPUs (Intel Xeon).", "Together these used 12 vCPU-minutes."]}}